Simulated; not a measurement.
{"fragment": "CH2CNCH", "formula": "C3H3N", "face": "CoSi₂(110)", "about": "Part of a network of reactions for the thermal atomic layer deposition of CoSi2 on itself. The slab was cut from the crystal at rev-vdW-DF2's lattice (a = 5.349 Å), and is 7.6 Å thick, with its lowest 60% of atoms held and Co and Si outermost. In rev-vdW-DF2 its surface energy is 16% above that of the lowest face that was tried, (111), at chemical potentials midway between those of the film's equilibria with its two neighbouring solids. In rev-vdW-DF2's tests of this slab with Cl, CO and an adatom, a finer k-mesh than the energies' moved an energy of adsorption by up to 0.03 eV (1.8%), a wider cell (where the site was the same) by 0.02 eV (1.3%), and more held layers by 0.03 eV (1.8%), where the percentages are of those energies' mean size.", "method": "Plane-wave PAW DFT. rev-vdW-DF2 made the structures and vibrations, from starts that learned potentials proposed, and r²SCAN+rVV10, optB88-vdW and RPBE are single points on those structures. optB88-vdW is close kin to rev-vdW-DF2, so their agreement shows little, and RPBE has no dispersion, so it binds large fragments too weakly. A star marks what is adsorbed. Each fragment is alone in its cell on a clean face, where a film that grows is crowded and rough. Energies are electronic, with no zero-point energy unless they say so. The slab is Co30Si60, with its lowest 54 atoms held, in a cell of 1.21 nm² by 22.5 Å, with a dipole correction. Its k-mesh is 2×2 shifted for structures and 3×3 shifted for energies, which are extrapolated from a Gaussian smearing of 0.2 eV. Each energy had a search for lower electronic states. rev-vdW-DF2's also tested for a magnet, and the other methods have spin only where it found one. Free molecules and solids were relaxed in rev-vdW-DF2 too, in cells and meshes of their own, and each method has one cutoff for them and the slab. Atoms count as bonded within 1.22 times the sum of their covalent radii plus 0.1 Å, and hollows of different stacking aren't told apart. Wavenumbers are with the slab held still, so by the reduced mass the stretch of a bond to one of its atoms is too low, by up to about half where that atom is much the lighter.", "search": "The learned potential PET-MAD relaxed 112 starts, which were made by docking it at random sites. It then tried 64 changes to the lowest. Another learned potential relaxed 144 more starts. DFT relaxed 5 of the proposed structures.", "known_errors": ["Against 9 binding energies of H, O and small molecules on Ru, Rh and Ir, derived from measurements, the mean absolute error was 0.33 eV (29% of the mean size) in rev-vdW-DF2, 0.49 (43%) in r²SCAN+rVV10, 0.33 (29%) in optB88-vdW and 0.29 (25%) in RPBE. In rev-vdW-DF2, all of them were too strong. RPBE's error is mostly that of NH₃ and two alkanes, which it binds too weakly or not at all. In rev-vdW-DF2, 7 differences between them of over 0.2 eV (0.61 on average) were 25% off, and 100% had the right sign. So rev-vdW-DF2 missed our pass mark (0.2 eV and 25%, with differences under 50% off and 85% right in sign). Trends between faces are barely tested. No measured case had a halogen, a precursor or a large ligand, or was on Mo or a compound.", "A random 75 early fragments were searched again, about three times as hard and from another seed. In rev-vdW-DF2 that found a state over 0.1 eV lower (3% of a mean formation energy) in 6 of them, by at most 0.8 eV. The larger ones among them had had about 50 to 65 starts on PET-MAD, where later ones have 112."], "first_starts_that_became_something_else_on_PET-MAD": {"cyclo[CCH2CHN]*": 2, "cyclo[C(CH2)CHN]*": 2}, "formation_energy_eV": {"reaction": "3 CH4(g) + NH3(g) → CH2CNCH* + 6 H2(g)", "rev-vdW-DF2": 3.75, "r²SCAN+rVV10": 4.1, "optB88-vdW": 3.74, "RPBE": 5.18, "range": "1.44 eV, 34% of their mean size (0.36 eV without RPBE)", "signs": "agree"}, "in_rev-vdW-DF2": {"bonded": "C to 1 Co and 1 Si; N to 1 Si; C to 1 Si; C to 1 Co", "bonds_to_the_slab_Å": {"C1–Si(s)": [1.91], "C1–Co(s)": [2.02], "N3–Si(s)": [1.82], "C4–Si(s)": [1.9], "C5–Co(s)": [2.16]}, "own_bonds_Å": {"C1–H2": 1.1, "C1–N3": 1.45, "N3–C4": 1.36, "C4–C5": 1.41, "C5–H6": 1.09, "C5–H7": 1.09}, "bader_charge_e": -2.12, "bader_charges_e": {"C1": -0.51, "H2": 0.05, "N3": -1.41, "C4": -0.2, "C5": -0.16, "H6": 0.06, "H7": 0.04}, "work_function_eV": {"clean": 5.09, "with_it": 4.79}, "d_band_centre_of_the_bonded_atoms_when_clean_eV": -1.17, "largest_move_of_a_slab_atom_Å": 0.2, "poses_and_their_eV_above_it_on_the_structures_mesh": [["C to 1 Co and 1 Si; N to 1 Si; C to 1 Si; C to 1 Co", 0.0], ["C to 1 Co and 1 Si (×2); N to 1 Si; C to 1 Co", 0.07], ["C to 2 Si; N to 1 Si; C to 1 Co and 1 Si; C to 1 Co", 0.11], ["C to 1 Co and 1 Si; C to 1 Si (×2)", 0.28], ["C to 1 Co and 1 Si (×2); N to 1 Si; C to 1 Si", 0.32]], "structure_Å": "C1 0.00 0.00 1.31; H2 -0.35 0.10 2.35; N3 1.19 -0.80 1.13; C4 2.51 -0.54 1.34; C5 3.10 0.50 2.09; H6 4.10 0.35 2.49; H7 2.46 1.16 2.68; Co(s) -1.29 -0.89 0.04; Si(s) -0.46 1.40 0.10; Si(s) 0.73 -2.11 -0.06; Si(s) 3.49 -1.36 -0.07; Co(s) 3.84 1.03 0.14"}, "run_times": ["a search for a fragment's poses with the learned potential PET-MAD (97 atoms): 894 s on 16 vCPUs (AMD EPYC).", "relaxations with a learned potential, and not DFT (97 atoms): 24 s on one shared H100.", "rev-vdW-DF2 relaxation of a slab, 6 runs (90 to 97 atoms): 25 to 244 s each on 16 vCPUs (AMD EPYC, Intel Xeon).", "rev-vdW-DF2 single point on a slab, with a search for lower electronic states, 4 runs (90 to 97 atoms): 28 to 273 s each on 16 vCPUs (AMD EPYC).", "r²SCAN+rVV10 single point on a slab, with a search for lower electronic states, 2 runs (90 to 97 atoms): 234 to 240 s each on 16 vCPUs (Intel Xeon).", "optB88-vdW single point on a slab, with a search for lower electronic states, 2 runs (90 to 97 atoms): 42 to 46 s each on 16 vCPUs (AMD EPYC, Intel Xeon).", "RPBE single point on a slab, with a search for lower electronic states, 2 runs (90 to 97 atoms): 36 to 50 s each on 16 vCPUs (AMD EPYC, Intel Xeon).", "rev-vdW-DF2 force constants of an adsorbate by finite differences in the DFT code, 2 runs (97 atoms): 488 to 812 s each on 16 vCPUs (Intel Xeon)."]}